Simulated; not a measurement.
{"property": "capture of carriers at a defect's level", "host": "α-Al₂O₃", "formula": "Al2O3", "space_group": "R-3c", "defect": "Cl on a site of O next to a vacancy of Al", "symbol": "Cl_O–v_Al", "level": "(0/-1)", "method": "Every value is calculated by DFT, and not measured, in our plane-wave PAW DFT code. Each is under its method's name: the screened hybrid HSE06; DD-r²SCAN, which is r²SCAN with a share of 1/ε∞ = 0.322 of unscreened exact exchange; the middle-range hybrid HISS; or plain r²SCAN, whose gap is too narrow. The cell has 190 sites, on r²SCAN's lattice, with one mean-value k-point and smooth cutoffs centred on 510 eV (HSE06 and HISS) and 540 eV (DD-r²SCAN and r²SCAN). Each charge's start came from a search of many sites, shapes and spins in r²SCAN and HSE06, on an earlier build. HSE06 relaxed those starts. To find two states that a downhill path joins, one charge's structure is then given the other charge and relaxed. Each method relaxed both states at those spins, and followed each along the line through the minima, with closed shells kept unpolarised. Lower electronic states were searched for at both minima's structures, and not at the other points. The points take a looser SCF tolerance than the default, which moved a test's energy by under 0.2 meV. Where the carrier leaves its orbital on the defect, the difference of the two curves is extended as a straight line. Levels have Kumagai and Oba's correction (Phys. Rev. B 89, 195205), and count from that method's own band edges. The ions beyond the cell are added, as a second vibration that a point charge displaces, to the relaxation energies, Huang–Rhys factors, light, barriers and cross-sections. Cross-sections follow Alkauskas, Yan and Van de Walle (Phys. Rev. B 90, 075202), on each method's anharmonic curves. All take HSE06's electron–phonon coupling with the bands within 26 meV of the edge, uncorrected for the cell's charge, and a point charge's Sommerfeld factor at HSE06's harmonic mean mass. That analysis is by our own code. There is no spin–orbit coupling, dispersion term, vibrational entropy or narrowing of the gap by vibrations.", "lab_check": {"result": "This kind missed most of the marks that were set before it was compared with measurements. Only its levels passed. The figures are HSE06's, mostly for Si, Ge and GaN, and no gate oxide or silicon nitride was checked.", "levels": "Passed in HSE06 and DD-r²SCAN, and missed in the other two. 55 of 57 were found, and missed by 0.13 eV on average (10% of the gap), and by up to 0.67. DD-r²SCAN's missed by 0.13, HISS's by 0.18 and r²SCAN's by 0.28. Differences within a host missed by 0.14 eV, which is 90% of their mean size, though those over 0.2 eV had the right sign in 93% of pairs. The only three in oxides (Ga₂O₃ and ZnO) were all about 0.4 eV too shallow (34 to 71% of their depth). HSE06's gaps of GaN and AlN are 8% too narrow, and the other hybrids' 5 to 16% too wide. Oxides' gaps may be further off.", "relaxation_energies": "Missed. 20 were too large by 0.17 eV on average (53% of the measured mean), as an offset and not a factor, and the other hybrids' were larger still. In GaN about 0.07 eV of that comes from how the measured ones are defined. Changes within a host were good to 28%, and those over 0.1 eV had the right sign in 96% of pairs. Ten phonon energies were 37% too low, largely as they leave out the ions beyond the cell.", "light": "Missed. All 16 energies were too low, by 0.45 eV on average (17%; DD-r²SCAN's missed by 12% and HISS's by 11%) and by up to 1.3 in ZnO, though changes over 0.2 eV within a host all had the right sign. Ten widths in GaN were within 11% on average, but their order was unreliable.", "cross_sections": "Missed badly. 30 of 44 got a value. The 16 that release under three times their relaxation energy were off by a median factor of 10, and by up to 10⁵. The other 14 were off by a median factor of about 6,000, and by up to 10¹⁰ or more, nearly all too low, as were all 7 at attractive centres.", "barriers": "Missed. The cross-sections' own had a value for only 11, which missed by 0.02 eV on average, or as much as their size. Of the 16 classical barriers on the curves, 8 were under 0.1 eV, and the rest were 0.12 to 2.3 eV. So a high barrier or a small cross-section here doesn't show that the real capture is slow."}, "known_error": "A random sample, of 69 levels of 25 defects, was repeated in HSE06 in a cell about twice as large, at one k-point. In gaps over 2 eV the levels moved by 0.3% of the gap on average, the relaxation energies by 1.5% of their mean and the barriers by 5% of theirs. In narrower gaps those were 1.3%, 7% and 27%, the last mostly in a few cases. Cross-sections typically moved under twofold, but at worst by over 10⁵ (in Ge). By the later, fuller set of those repeats, about one in nine distances between the minima, and one in seven Huang–Rhys factors, moved by 10% or more. Searching 26 crossings in all coordinates changed their barriers by about 20% of their mean, and lowered 5 by over 0.1 eV. In a small cell, VASP's HSE06 repeated 172 sums of the two relaxation energies to 0.3% of their mean in the wider gaps, and to 0.5% in the narrower. In one more it ended in another electronic state, and was 55% higher. A barrier that rests on an extended curve is rough. Searching 61 defects again, with three times the random moves, found a lower state at 7 of their 183 stable charges (4%).", "definitions": "Q is the mass-weighted distance along the straight line from the higher charge's minimum (x = 0) to the lower's (x = 1). A charge's relaxation energy is its energy at the other's structure above its own minimum. Its phonon energy is from the cell's curvature along Q about that minimum, and its Huang–Rhys factor counts the phonons in its relaxation. A barrier on the curves is the least classical energy at which the two states meet, with the carrier at its band's edge. Tunnelling or a crossing off the line can make a real activation energy far lower, and a repulsive centre's field adds to it. Marcus's is (released − λ)²/4λ, for the mean relaxation energy λ, where the two are within twofold. A capture is inverted if it releases more than the final charge's relaxation energy. Light's energies are vertical ones, between the level and that band's edge. They're given where they lie in the gap and both charges keep the carrier on the defect, and don't show that it glows. A width is at half height, for a Gaussian. It takes one vibration along the line for all those in the cell, and so is narrower than they would give wherever soft and stiff ones both take part. A cross-section is for direct capture by many phonons alone, into one final structure, and is the coefficient over √(3kT/m), with the density-of-states mass. It leaves out capture through excited or hydrogen-like states, other vibrations, Auger capture and light, so a real one can be far larger. The carrier is taken to be in its band, though many oxides trap holes by themselves. A host's atom between the sites, with an empty site beside it, has sometimes just swung aside by about 1 Å, with its bonds whole. A small v is a vacancy.", "notes_with_values_in_HSE06_unless_they_name_another_method": ["Some of these results are doubtful; see the notes after them."], "band_gap_eV": {"HSE06": 8.11, "DD-r²SCAN": 10.15, "HISS": 9.45, "r²SCAN": 7.15}, "level_above_valence_band_eV": {"HSE06": 1.8, "DD-r²SCAN": 2.57, "HISS": 2.38, "r²SCAN": 0.67}, "distance_between_the_minima_u½Å": {"HSE06": 3.05, "DD-r²SCAN": 3.53, "HISS": 3.45, "r²SCAN": 4.33}, "longest_move_of_an_atom_Å": {"HSE06": 0.39, "DD-r²SCAN": 0.46, "HISS": 0.45, "r²SCAN": 0.51}, "part_of_each_relaxation_energy_from_ions_beyond_the_cell_eV": 0.39, "states": [{"charge": 0, "net_spin_μB": 0, "structure_in_HSE06": "One Cl lies 0.88 Å from a 4-fold site of O, with 1 O at 1.66 Å and 2 Al at 2.38 to 2.40 Å.", "relaxation_energy_eV": {"HSE06": 1.93, "DD-r²SCAN": 2.79, "HISS": 2.96, "r²SCAN": 0.7}, "phonon_energy_meV": {"HSE06": 79, "DD-r²SCAN": 86, "HISS": 89}, "Huang_Rhys_factor": {"HSE06": 23.0, "DD-r²SCAN": 31.0, "HISS": 33.0}}, {"charge": -1, "net_spin_μB": 1, "structure_in_HSE06": "One Cl lies 0.52 Å from a 4-fold site of O, with 3 Al at 2.21 to 2.52 Å and 8 O at 2.41 to 2.85 Å. A 6-fold site of Al is empty, 1.38 Å from the Cl.", "relaxation_energy_eV": {"HSE06": 3.41, "DD-r²SCAN": 3.78, "HISS": 3.76, "r²SCAN": 3.24}, "phonon_energy_meV": {"HSE06": 39, "DD-r²SCAN": 37, "HISS": 37}, "Huang_Rhys_factor": {"HSE06": 82.0, "DD-r²SCAN": 94.0, "HISS": 95.0}}], "electron_capture": {"reaction": "Cl_O–v_Al(0) + e⁻ → Cl_O–v_Al(-1)", "centre": "neutral", "energy_released_eV": {"HSE06": 6.31, "DD-r²SCAN": 7.58, "HISS": 7.07, "r²SCAN": 6.48}, "Marcus's_barrier_eV": {"HSE06": 1.24, "DD-r²SCAN": 1.41, "HISS": 1.02}, "emitted_light_eV": {"HSE06": 2.9, "DD-r²SCAN": 3.81, "HISS": 3.31, "r²SCAN": 3.24}, "its_width_at_0_K_eV": {"HSE06": 1.11, "DD-r²SCAN": 1.13, "HISS": 1.13}, "direct_multiphonon_cross_section_at_300_K_cm²": {"HSE06": 4.6e-22, "DD-r²SCAN": "under 1e-24", "HISS": 1.7e-23}, "in_HSE06": {"coupling_eV_per_u½Å": 0.056, "coupling_taken_at": "Cl_O–v_Al(0)", "Sommerfeld_factor_at_300_K": 1.0, "coefficient_at_300_K_cm³_per_s": 8.7e-15, "cross_section_cm²": {"150 K": 3.9e-22, "450 K": 1.1e-21}, "its_activation_energy_near_300_K_eV": 0.03}}, "hole_capture": {"reaction": "Cl_O–v_Al(-1) + h⁺ → Cl_O–v_Al(0)", "centre": "attractive", "energy_released_eV": {"HSE06": 1.8, "DD-r²SCAN": 2.57, "HISS": 2.38, "r²SCAN": 0.67}, "barrier_on_the_curves_eV": {"HSE06": 0.01, "DD-r²SCAN": 0.02, "HISS": 0.08}, "Marcus's_barrier_eV": {"HSE06": 0.07, "DD-r²SCAN": 0.04, "HISS": 0.07}, "absorbed_light_that_frees_the_carrier_eV": {"HSE06": 5.21, "DD-r²SCAN": 6.34, "HISS": 6.13, "r²SCAN": 3.91}, "doubts_on_the_cross_section": "A value over 2.0e-14 cm² passes what s-wave scattering allows at 300 K, so it only shows that the capture is very fast.", "direct_multiphonon_cross_section_at_300_K_cm²": {"HSE06": 5.1e-13, "DD-r²SCAN": 5.1e-13, "HISS": 5.5e-14}, "its_range_among_the_hybrids_in_decades": 1.0, "in_HSE06": {"coupling_eV_per_u½Å": 0.033, "coupling_taken_at": "Cl_O–v_Al(0)", "Sommerfeld_factor_at_300_K": 15.0, "coefficient_at_300_K_cm³_per_s": 4.1e-06, "cross_section_cm²": {"150 K": 1.1e-12, "450 K": 3.2e-13}, "its_activation_energy_near_300_K_eV": -0.03}}, "agreement_between_methods": {"the_level_lies": {"in the gap's lower half": "HSE06, DD-r²SCAN, HISS and r²SCAN"}, "the_lower_barrier_on_the_curves_is": {"the hole's": "HSE06, DD-r²SCAN and HISS"}, "the_electron's_capture_is": {"inverted": "HSE06, DD-r²SCAN, HISS and r²SCAN"}, "the_hole's_capture_is": {"not inverted": "HSE06, DD-r²SCAN, HISS and r²SCAN"}, "range_of_λ_among_the_hybrids_as_percent_of_its_mean": 22}, "atoms_in_HSE06": {"orbital_that_takes_the_carrier": "By Löwdin's projections at x = 0.5 and one k-point, which can make like atoms differ, it has 38% on O1 (mostly p) and 36% on Cl1 (mostly p), and 2% on the half of the atoms that is furthest from the defect.", "bonds_and_near_distances_that_change_most_Å_from_0_to_-1": ["O1–Cl1 1.662 → 2.408", "Al5–Cl1 2.967 → 2.523", "O3–Cl1 3.095 → 3.425", "Al3–O1 2.283 → 2.013", "O2–O1 3.847 → 4.097", "Al2–Cl1 2.405 → 2.213", "O4–O1 2.670 → 2.823", "Al4–O1 2.021 → 1.906", "Al1–Cl1 2.382 → 2.276"], "shortest_distances_between_a_vacancy's_neighbours_Å": ["O–Cl 1.66 → 2.41 (2.73 in the perfect crystal)", "O–Cl 2.46 → 2.61 (2.87 in the perfect crystal)", "O–Cl 2.52 → 2.63 (2.62 in the perfect crystal)", "O–O 2.68 → 2.70 (2.53 in the perfect crystal)", "O–O 2.71 → 2.67 (2.53 in the perfect crystal)", "O–O 2.67 → 2.75 (2.53 in the perfect crystal)"], "columns": "atom | place at x = 0, in Å from the defect's middle | move to x = 1, in Å | moments at x = 0 and 1, in μB | Bader charges likewise", "nearest_atoms": ["Cl1 | 0.53 -0.14 -0.15 | 0.17 0.17 -0.30 | 0.00 0.19 | 0.10 -0.68", "O2 | -1.55 1.62 -0.73 | -0.01 0.02 0.00 | 0.00 0.00 | -1.70 -1.70", "O3 | -2.00 0.13 1.61 | -0.04 0.00 0.00 | 0.00 0.00 | -1.70 -1.70", "O4 | -1.34 -1.61 -0.76 | 0.01 0.03 0.01 | 0.00 0.00 | -1.68 -1.69", "O5 | 0.28 1.53 1.72 | -0.01 -0.02 -0.03 | 0.00 0.01 | -1.69 -1.70", "Al1 | 1.82 1.62 0.81 | -0.01 -0.03 -0.03 | 0.00 0.00 | 2.58 2.58", "Al2 | 1.89 -1.45 -1.64 | 0.00 0.03 0.02 | 0.00 0.00 | 2.57 2.57", "Al3 | -0.59 0.28 2.76 | 0.03 -0.06 -0.07 | 0.00 0.01 | 2.59 2.59", "Al4 | -0.61 -2.70 0.50 | 0.03 0.09 0.04 | 0.00 0.01 | 2.59 2.59", "Al5 | 1.93 1.62 -2.10 | -0.04 -0.04 0.04 | 0.00 0.01 | 2.57 2.58"]}, "curves_in_HSE06": {"columns": "x | Q in u½Å | the cell's energy in eV above its own minimum, of Cl_O–v_Al(0) | of Cl_O–v_Al(-1). Brackets mark a point that the curve leaves out, as one charge's electrons are changing their state there or before it, and a dash one that wasn't obtained.", "points": ["-0.46 | -1.40 | 2.663 | (8.829)", "-0.36 | -1.11 | 1.448 | 7.114", "-0.26 | -0.79 | 0.622 | 5.614", "-0.19 | -0.58 | 0.309 | 4.815", "0.00 | 0.00 | 0.000 | 3.015", "0.25 | 0.76 | 0.293 | 1.434", "0.50 | 1.53 | 0.808 | 0.538", "0.75 | 2.29 | 1.232 | 0.115", "1.00 | 3.05 | 1.535 | 0.000", "1.27 | 3.87 | 1.804 | 0.104", "1.65 | 5.04 | (2.392) | 0.600", "1.98 | 6.05 | – | 1.477", "2.25 | 6.87 | – | 2.660"]}, "host_crystal": {"primitive_cell_Å": ["-4.7596 0.0000 0.0000", "2.3798 -4.1219 0.0000", "-2.3798 1.3740 4.3321"], "supercell_matrix": [[-2, -3, -1], [0, 2, -1], [3, 0, -1]], "nearest_image_Å": 12.7, "means_over_directions_in_r²SCAN": {"optical_permittivity": 3.1, "static_permittivity": 10.1, "mean_longitudinal_optical_phonon_meV": 108}, "masses_of_one_band_and_valley_in_HSE06": {"electron": {"density_of_states": 0.38, "harmonic_mean": 0.38}, "hole": {"density_of_states": 2.1, "harmonic_mean": 0.9}}}, "notes_on_the_results": {"notes_with_values_in_HSE06_unless_they_name_another_method": ["In the search for starts Cl_O–v_Al(0) had another spin within 0.1 eV, so its spin is undecided.", "In r²SCAN the search's lowest Cl_O–v_Al(0) had a net spin of 2 μB, but that method's values here are at HSE06's spin.", "At the other charge's structure Cl_O–v_Al(0) has a lower electronic state than the one whose values are given: by 0.75 eV in HSE06 (net spin 0 μB), 1.50 eV in DD-r²SCAN (net spin 2 μB), 1.33 eV in HISS (net spin 2 μB) and 0.36 eV in r²SCAN (net spin 2 μB).", "This Cl_O–v_Al(-1) lies 0.10 eV above the lowest that was found at that charge, and so is metastable. The level between the two charges' lowest states is at 1.70 eV from the valence band's edge.", "In r²SCAN the two states didn't keep one localised orbital and their own minima along the line, so there are no curves."]}, "run_times": ["HSE06 relaxation and search for lower electronic states in our DFT code, 4 runs (189 atoms): 23 to 36 s each on one H100.", "HSE06 in our DFT code: both charges' relaxations, the points of both curves, and the searches for lower electronic states (189 atoms): 153 s on one H100.", "HSE06 relaxation of the perfect supercell, and band edges in the primitive cell, in our DFT code (190 atoms): 22 s on one H200.", "HSE06 electron–phonon couplings with the band edges in our DFT code (189 atoms): 53 s on one H100.", "DD-r²SCAN in our DFT code: both charges' relaxations, the points of both curves, and the searches for lower electronic states (189 atoms): 255 s on one H100.", "DD-r²SCAN relaxation of the perfect supercell, and band edges in the primitive cell, in our DFT code (190 atoms): 14 s on one H200.", "HISS in our DFT code: both charges' relaxations, the points of both curves, and the searches for lower electronic states (189 atoms): 252 s on one H100.", "HISS relaxation of the perfect supercell, and band edges in the primitive cell, in our DFT code (190 atoms): 28 s on one H200.", "r²SCAN in our DFT code: both charges' relaxations, the points of both curves, and the searches for lower electronic states (189 atoms): 1,093 s on 32 vCPUs (Intel Xeon Platinum 8488C).", "r²SCAN relaxation of the perfect supercell, and band edges in the primitive cell, in our DFT code (190 atoms): 12 s on 32 vCPUs (AMD EPYC)."]}